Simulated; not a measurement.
{"formula": "LuFeO3", "space_group": "P6_3cm", "property": "relaxed structure and formation energy", "method": {"name": "r²SCAN+U (U = 2.5 eV on Fe)", "program": "dft", "known_error": "On oxides and halides with a U in our tests, it missed measured formation enthalpies by 0.03 eV per atom and volumes by 1% on average. Its competing phases and elements may have used any of our builds. Put on one zero, their energies agreed within 0.13 meV per atom in nine of ten, but about one magnetic run in fifty ended in another state."}, "notes": ["A learned potential took the relaxation's first steps, and DFT finished it. No distortion of lower symmetry was looked for, except any that an order of spins or orbitals brings, so the crystal may be unstable against one.", "The hull is built from a list of measured and predicted phases of these elements, in the same method. Most of those were relaxed by a learned potential and then loosely by DFT, which in a few left the potential's cell as it was.", "The energies of the metals with a U, and of O₂, F₂ and Cl₂, each have a shift that is fitted to measured formation enthalpies.", "A label such as Lu1 counts that element's sites, in the structure's order.", "The formation energy is relative to hcp Lu (ferromagnetic in r²SCAN, unlike the real metal; the moments lower that metal by about 25 meV per Lu atom), Fe's fitted energy and O₂'s fitted energy.", "Its gap is called direct or indirect in the zone of the magnetic cell, which is twice as large as the crystal's primitive cell and folds its bands.", "In our tests on oxides, the gap in r²SCAN with a U missed measured ones by 0.5 eV on average, and was about as often too wide as too narrow.", "r²SCAN+U can choose the wrong magnetic order, or give one to a crystal that really has none."], "caution": "Some of these results are doubtful; see the notes after them.", "structure": {"cell": {"a": 5.966, "c": 11.722}, "sites": [["Lu", "2a", 0, 0, 0], ["Lu", "4b", "1/3", "2/3", 0.0439], ["Fe", "6c", 0.334, 0, 0.2759], ["O", "2a", 0, 0, 0.3003], ["O", "4b", "1/3", "2/3", 0.2555], ["O", "6c", 0.3044, 0, 0.1105], ["O", "6c", 0.3621, 0, 0.4397]], "relaxed_in": "r²SCAN+U (U = 2.5 eV on Fe)", "before_relaxation": {"source": "a calculated one from the Materials Project", "space_group": "P6_3cm", "cell": {"a": 5.962, "c": 11.582}, "sites": [["Lu", "2a", 0, 0, 0], ["Lu", "4b", "1/3", "2/3", 0.0441], ["Fe", "6c", 0.3337, 0, 0.2756], ["O", "2a", 0, 0, 0.3023], ["O", "4b", "1/3", "2/3", 0.2519], ["O", "6c", 0.3036, 0, 0.1083], ["O", "6c", 0.3636, 0, 0.4401]]}}, "values": {"formation_energy_eV_per_atom": -2.837, "energy_above_hull_meV_per_atom": 0, "band_gap_eV": 1.91, "gap_is_direct": false, "least_direct_gap_eV": 1.95, "density_g_per_cm3": 7.69, "volume_Å3_per_atom": 12.04, "magnetic_order": "antiferromagnetic", "kind_of_order_is_decided_in_this_method": true, "net_moment_μB_per_formula_unit": 0.0, "dimensions_of_bonding": 3, "is_polar": true, "nearest_neighbours_Å": {"Fe–O": 1.93, "Lu–O": 2.22}, "neighbours": {"Lu1 and Lu2": "7 O at 2.22 to 2.48 Å", "Fe": "5 O at 1.93 to 2.01 Å [FeO₅ trigonal bipyramid]", "O1 and O2": "3 Fe at 2.00 to 2.01 Å and 1 Lu at 2.34 to 2.48 Å", "O3 and O4": "1 Fe at 1.93 to 1.95 Å and 3 Lu at 2.22 to 2.27 Å"}, "shortest_distances_of_other_pairs_Å": {"Lu–Fe": 3.3, "Fe–Fe": 3.44, "Lu–Lu": 3.44}, "lowest_mixture_of_other_formulas": [{"formula": "Fe2O3", "space_group": "R-3c", "share_of_atoms": 0.5, "formation_energy_eV_per_atom": -1.703, "structure_is_from": "the Materials Project"}, {"formula": "Lu2O3", "space_group": "Ia-3", "share_of_atoms": 0.5, "formation_energy_eV_per_atom": -3.949, "structure_is_from": "the Materials Project"}], "energy_above_that_mixture_meV_per_atom": -11}, "measured": ["The measured optical gap is 2 ± 0.1 eV, taking the gap as direct, at an unstated temperature, by optical absorption, on a film, taken here to be of the form with space group P6_3cm (Wang et al., arXiv:1210.0076, 2012).", "The measured magnetic order is antiferromagnetic, in a 120° pattern, at 5 K, by neutron diffraction, on a film (Disseler et al., arXiv:1411.1694, 2014).", "The measured ordered moment of its Fe atoms is 2.84 μB, at 6 K, by neutron diffraction, on a bulk sol-gel sample (Suresh et al., Physical Review B, 2018).", "A real order can be non-collinear, or repeat over a longer distance than any of the few arrangements that are calculated.", "An ordered moment that is measured by neutrons includes the orbital part, and in an antiferromagnet is lowered by zero-point fluctuations of the spins, while a calculated one is the spin within a sphere.", "Measured on LuFeO3 (hexagonal, P63cm): band gap 2.0 eV (film, optical transmittance).", "Measured on LuFeO3 (Pnma): density 8.46 g/cm³ (single crystal, X-ray density, X-ray diffraction).", "Measured on LuFeO3 (P63cm): optical gap 2.0 eV (give or take 0.1, taking the gap as direct, at an unstated temperature, by optical absorption, on a film).", "Measured on LuFeO3 (orthoferrite, Pnma): saturation moment per atom 0.0108 μB (in a saturating field, weak ferromagnetic moment of canted antiferromagnet).", "Measured on LuFeO3 (Pnma): volume 10.94 Å³/atom (diffraction)."], "notes_on_the_results": {"notes": ["Through its 7 O, each Lu shares edges with 6 Lu and 3 Fe, and corners with 3 Fe. Through its 5 O, Fe shares edges with 3 Lu, and corners with 3 Lu and 6 Fe (Fe–O–Fe 118 to 119°).", "Another structure of this formula, a measured one (COD 2107090) in space group Pnma, is level with the crystal, and its volume is about 9% smaller.", "The relaxed crystal is itself among the listed phases, one from the Materials Project, and the Materials Project or the COD lists a sample in its space group.", "In rougher runs, whose k-points may differ, another magnetic order lies only 0.1 meV per Fe above the one that is given, and has a gap in r²SCAN+U that is about 0.3 eV narrower.", "A non-collinear magnetic order, of which none was calculated, is likely to be lower.", "In its magnetic order, a distortion shifts atoms by up to 0.02 Å, which is averaged out in the structure that is given. Before that averaging, Fe has 5 O at 1.93 to 2.02 Å.", "Occupations of the d shells' natural orbitals, out of 1 for each spin, with U = 2.5 eV on Fe: Fe, majority 1.00 × 2, 0.99 × 2, 0.98 and minority 0.29, 0.17, 0.16, 0.11, 0.10."]}, "run_times": {"relaxation_and_ground_state": ["r²SCAN+U single point, 3 runs (30 atoms): from 30 s to 46 s (both of those: 32 k-points, spin-polarised) on 4 vCPUs (AMD EPYC), summing to 1.9 min.", "r²SCAN+U single point, 25 runs (spin-polarised): from 11 s (30 atoms, 75 k-points, light settings) to 1.8 min (60 atoms, 54 k-points, light settings) on 16 vCPUs, summing to 20 min.", "r²SCAN+U relaxation, 4 runs (spin-polarised): from 34 s (30 atoms, 75 k-points, 6 steps) to 50 s (60 atoms, 16 k-points, 5 steps) on 16 vCPUs (AMD EPYC), summing to 2.6 min.", "r²SCAN+U single point with band energies, 3 runs (60 atoms, 96 k-points, spin-polarised): from 4.0 min (bands at 41 k-points) to 4.8 min (bands at 39 k-points) on 16 vCPUs (AMD EPYC), summing to 13 min.", "Together these used 9.7 vCPU-hours."]}}